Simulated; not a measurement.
{"formula": "BaSr2In2Sb4", "space_group": "C2/m", "property": "plasma frequency and Fermi velocity", "method": {"name": "r²SCAN+rVV10", "program": "The DFT code and BoltzTraP2 26.3.1", "known_error": "In our tests on 28 metals, its plasma frequencies missed the measured ones by 13% in the median and were mostly too high, most of all in the magnets Fe and FeSn, at 1.7 and 2.6 times the measured."}, "notes": ["BoltzTraP2 interpolated the bands from 516 irreducible k-points. The sums over the Fermi surface are at 300 K, without spin–orbit coupling. The plasma frequency is Drude's, unscreened. All electrons are taken to have one mean free path λ, which isn't calculated. Correlations that make electrons heavier are left out."], "caution": "Some of these results are doubtful; see the notes after them.", "structure": {"cell": {"a": 17.25, "b": 4.651, "c": 8.105, "beta": 108.73}, "sites": [["Ba", "2a", 0, 0, 0], ["Sr", "4i", 0.1278, 0, 0.5513], ["In", "4i", 0.3309, 0, 0.0069], ["Sb", "4i", 0.2196, 0, 0.2253], ["Sb", "4i", 0.4808, 0, 0.3013]], "relaxed_in": "r²SCAN+rVV10", "starting_structure": "a calculated one from the Alexandria database"}, "values": {"plasma_frequency_eV": 1.04, "rms_fermi_velocity_1e5_m_per_s": 3.99, "resistivity_times_mean_free_path_1e-16_ohm_m2": 194, "lowest_plasma_frequency_eV": 0.6, "highest_plasma_frequency_eV": 1.22, "resistivity_times_mean_free_path_along_best_axis_1e-16_ohm_m2": 133, "resistivity_times_mean_free_path_along_worst_axis_1e-16_ohm_m2": 513}, "ground_state": {"method": "r²SCAN+rVV10", "program": "dft", "energy_above_hull_meV_per_atom": 61, "magnetic_order": "none"}, "notes_on_the_results": {"notes": ["The plasma frequency is 1.22 eV along b, 1.17 at 28° from the normal to the ab plane and 0.60 at 7° from [10−1], with a root mean square of 1.04. On their own k-mesh, these sums have 0.088 states per eV and atom at the Fermi level.", "The resistivity times λ is 133 × 10⁻¹⁶ Ω m² along b, 166 at 27° from the normal to the ab plane and 513 at 6° from [10−1], with a harmonic mean of 194.", "In this method it has few carriers, whose number rests on a slight overlap of the bands, so these figures are only rough."]}, "run_times": {"this_property": ["r²SCAN+rVV10 single point with band energies, 5 runs (9 atoms, 160 k-points): from 11 s (bands at 72 k-points) to 23 s (bands at 516 k-points) on 16 vCPUs (AMD EPYC), summing to 91 s.", "BoltzTraP2, band interpolation and Boltzmann transport, 3 runs (9 atoms, 3 bands): from 3 s (72 irreducible k-points) to 3 s (516 irreducible k-points) on 4 vCPUs (AMD EPYC), summing to 9 s.", "Together these used 25 vCPU-minutes."]}}